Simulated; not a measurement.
{"formula": "Sr2ZnP2", "space_group": "Ibam", "property": "relaxed structure and formation energy", "method": {"name": "r²SCAN+rVV10", "program": "dft", "known_error": "On compounds with a large volume per atom in our tests, it missed measured formation enthalpies by 0.06 eV per atom and volumes by 1.7% on average. Its competing phases and elements may have used any of our builds. Put on one zero, their energies agreed within 0.13 meV per atom in nine of ten, but about one magnetic run in fifty ended in another state."}, "notes": ["A learned potential took the relaxation's first steps, and DFT finished it. No distortion of lower symmetry was looked for, except any that an order of spins or orbitals brings, so the crystal may be unstable against one.", "The hull is built from a list of measured and predicted phases of these elements, in the same method. Most of those were relaxed by a learned potential and then loosely by DFT, which in a few left the potential's cell as it was."], "caution": "Some of these results are doubtful; see the notes after them.", "values": {"formation_energy_eV_per_atom": -1.123, "energy_above_hull_meV_per_atom": 0, "cohesive_energy_eV_per_atom": 3.66, "band_gap_eV": 1.0, "gap_is_direct": false, "least_direct_gap_eV": 1.28, "density_g_per_cm3": 4.06, "volume_Å3_per_atom": 24.77, "magnetic_order": "none", "dimensions_of_bonding": 3, "is_polar": false, "nearest_neighbours_Å": {"Zn–P": 2.47, "Sr–Zn": 3.07}, "neighbours": {"Sr": "2 Zn at 3.07 Å and 6 P at 3.10 to 3.36 Å [SrP₆ octahedron, angles 72 to 101°]", "Zn": "4 P at 2.47 Å and 4 Sr at 3.07 Å [ZnP₄ tetrahedron, angles 103 to 114°]", "P": "2 Zn at 2.47 Å (77° apart) and 6 Sr at 3.10 to 3.36 Å"}, "shortest_distances_of_other_pairs_Å": {"Zn–Zn": 3.09, "Sr–Sr": 3.95}, "lowest_mixture_of_other_formulas": [{"formula": "Sr5P4", "space_group": "Cmce", "share_of_atoms": 0.586, "formation_energy_eV_per_atom": -1.302, "structure_is_by_analogy": true}, {"formula": "SrZn2P2", "space_group": "P-3m1", "share_of_atoms": 0.349, "formation_energy_eV_per_atom": -0.837, "structure_is_from": "the Materials Project"}, {"formula": "Sr4Zn51", "space_group": "R-3", "share_of_atoms": 0.065, "formation_energy_eV_per_atom": -0.218, "structure_is_from": "the Materials Project"}], "energy_above_that_mixture_meV_per_atom": -54}, "structure": {"cell": {"a": 6.443, "b": 12.456, "c": 6.173}, "sites": [["Sr", "8j", 0.1912, 0.3594, 0], ["Zn", "4a", 0, 0, 0.25], ["P", "8j", 0.2089, 0.1109, 0]], "relaxed_in": "r²SCAN+rVV10", "before_relaxation": {"source": "a calculated one from the Open Quantum Materials Database", "space_group": "Ibam", "cell": {"a": 6.497, "b": 12.502, "c": 6.214}, "sites": [["Sr", "8j", 0.1908, 0.3594, 0], ["Zn", "4a", 0, 0, 0.25], ["P", "8j", 0.2101, 0.1112, 0]]}}, "notes_on_the_results": {"notes": ["Through its 6 P, Sr shares faces with 2 Zn, edges with 12 Sr, and corners with 6 Sr (Sr–P–Sr 153 to 171°) and 6 Zn. Through its 4 P, Zn shares faces with 4 Sr, edges with 2 Zn, and corners with 12 Sr.", "The formation energy is relative to fcc Sr (ferromagnetic in r²SCAN+rVV10, unlike the real metal; the moments lower that metal by about 8 meV per Sr atom), hcp Zn and black P (measured enthalpies usually start from red P or else from white P, which lies higher).", "Another structure of this formula, one from Alexandria in space group Cmc2_1, lies 4 meV per atom above the crystal, which counts as a tie, and has nearly the same volume.", "No moments survive from a start with parallel spins.", "The band gap is indirect, from Γ to the zone-boundary point k = (0, 1, 0). The least direct gap lies at the zone-boundary point k = (0, 1, 0). Here k is in the reciprocal axes of the conventional cell.", "At its size, the gap in r²SCAN+rVV10 is typically 20 to 40% too narrow, by our tests, and can be under half the real one."]}, "run_times": {"relaxation_and_ground_state": ["The learned potential PET-MAD, first guess at the structure, which DFT may not use (10 atoms): 12 s on 4 vCPUs (Intel Xeon).", "r²SCAN+rVV10 single point, 2 runs (10 atoms): 12 s (36 k-points, spin-polarised) and 17 s (147 k-points) on 4 vCPUs (AMD EPYC).", "r²SCAN+rVV10 relaxation (10 atoms, 36 k-points, 4 steps): 12 s on 4 vCPUs (AMD EPYC).", "r²SCAN+rVV10 relaxation (10 atoms, 75 k-points, 2 steps): 6 s on 16 vCPUs (AMD EPYC).", "r²SCAN+rVV10 single point with band energies (10 atoms, 36 k-points, bands at 63 k-points): 8 s on 16 vCPUs (AMD EPYC).", "r²SCAN+rVV10 single point with band energies (10 atoms, 36 k-points, bands at 8 k-points): 15 s on 4 vCPUs (AMD EPYC).", "Together these used 8.3 vCPU-minutes."]}}